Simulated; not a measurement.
{"material": "amorphous SiO₂/largely crystalline HfO₂ with an oxide layer of 50% La and 50% Mg", "family": "dipole layers between amorphous silica and largely crystalline hafnia", "design": {"dopant": "La", "codopant": "Mg", "share": 50}, "added_cations_1e14_per_cm2": {"La": 3.63, "Mg": 3.63}, "method": "Learned potentials made this structure. NEP89 quenched the two films, and PET-MAD relaxed them, and then, with every mass set to 25 u, melted the middle of the stack at 5000 K, held it at 3200 K for 4.5 ps, cooled it to 1400 K in 9 ps and then to 100 K, and relaxed it. r²SCAN at 500 eV (PAW, Γ point, dipole correction) then relaxed it for up to 12 steps, towards 0.12 eV/Å. Atoms tagged 0 stayed where the potentials put them, and those tagged 2 moved as one body. The undoped stacks' and crystalline oxides' values were calculated beforehand in the DFT code, with the same PAW files. A threshold shift is the vacuum step of a blank, which is the same stack with a layer of HfO₂, less this stack's.", "check_against_measurements": "This method missed its check: for six elements, differences between mean shifts were 0.32 V off, where 0.25 was allowed and predicting no change gives 0.44. That supports a large change's direction, and not its size. The other quantities are unchecked.", "limits": "There is no silicon channel, gate metal or fixed charge, and the layer was put at the interface by hand. The potentials have no explicit long-range electrostatics. PET-MAD's energies favour large dipoles more than r²SCAN's do, so it probably exaggerates differences between layers. The slab's free faces can set its gap. The melt's height is fixed by an assumed volume for each oxide, which the added thickness mostly repeats.", "note": "This is one small glass. Its step scatters from glass to glass by 0.6 to 1.2 V, depending on the layer, so only the mean of many is a prediction. A state's shares are as the DFT code divides it among the atoms, and another division would give other shares.", "zero_of_the_shifts": "The blank only adds HfO₂ to HfO₂, which should shift nothing, yet its vacuum step lies 0.26 ± 0.05 V from that of the stack with no layer, for an unknown cause. So the zero of these shifts is unsure by about that much, and those from the blank were mostly more negative than the measured ones.", "threshold_shift_of_all_cells_V": {"mean": -0.512, "standard_error": 0.077, "cells": 128, "mean_from_the_stack_with_no_layer": -0.247}, "r2SCAN": {"vacuum_step_hafnia_less_silica_eV": -1.98, "slab_gap_eV": 3.855, "highest_filled_state_shares": {"O": 0.95, "Si": 0.04, "Hf": 0.0, "La": 0.0, "Mg": 0.01}, "lowest_empty_state_shares": {"O": 0.4, "Si": 0.0, "Hf": 0.6, "La": 0.0, "Mg": 0.0}, "threshold_shift_V": 0.436, "largest_force_left_eV_per_angstrom": 0.069, "dopants": {"La": {"effective_coordination_number": 5.79, "oxygen_bond_angstrom": 2.436, "share_of_its_oxygens_on_Si": 0.35, "share_of_its_oxygens_on_Hf": 0.65}, "Mg": {"effective_coordination_number": 4.01, "oxygen_bond_angstrom": 2.045, "share_of_its_oxygens_on_Si": 0.67, "share_of_its_oxygens_on_Hf": 0.47}}, "Si_O_Si_bridges": 42, "oxygens_on_one_Si": 12, "O_O_bonds": 0}, "structure_from_the_learned_potentials": {"cell_angstrom": [10.5, 10.5, 29.0], "elements": "O Si Si Si O O O Si O O O O O O O Si O O Si Si O O Si O O Si O O Si O Si O Si O Si O O O Si O O O O O Si Si O O O Si O O O O Si O O Si O O O O O Si O Si O Si Si Si O O O O O Hf O Hf O O Hf Hf Hf Hf Hf O O O Hf O O O O Hf O Hf O O O O O O O O O O O O O Hf O Hf Hf O Hf Hf O O O O Hf Hf O O O Hf O O Hf O Hf Hf Hf O O O Hf O O O O Hf O O O O O O La O La Mg O O La O Mg O La Mg O Mg", "tags": "111010100110101011000100100011101000011111101111011010101000010100111010111121111111212121222221221212221222122122211111211122211122221122122121111111111111111111", "positions_angstrom": [[8.028, 7.675, 15.694], [5.695, 9.64, 10.202], [2.811, 8.525, 10.815], [6.634, 8.382, 7.62], [8.161, 1.687, 12.24], [3.826, 2.789, 8.934], [1.652, 8.384, 9.708], [9.465, 2.589, 8.387], [0.504, 2.255, 7.923], [3.565, 7.566, 17.843], [0.253, 6.469, 10.842], [0.215, 10.23, 7.881], [6.57, 9.782, 11.546], [9.564, 5.928, 6.2], [4.986, 0.582, 9.878], [0.152, 10.073, 6.245], [1.846, 4.577, 12.01], [7.886, 4.291, 11.209], [8.408, 1.641, 5.951], [4.251, 2.934, 7.395], [5.741, 6.997, 7.621], [1.93, 9.305, 15.108], [5.97, 5.375, 7.542], [7.142, 5.053, 6.479], [5.553, 5.489, 11.442], [5.689, 0.572, 6.213], [8.088, 7.968, 7.076], [10.138, 7.206, 8.51], [1.216, 0.437, 11.755], [5.104, 7.756, 12.968], [6.411, 4.451, 10.548], [8.391, 1.663, 7.585], [4.625, 2.116, 10.229], [6.766, 9.087, 9.062], [2.854, 0.858, 6.258], [1.548, 0.157, 5.586], [4.211, 0.313, 5.543], [1.145, 0.8, 10.136], [0.08, 7.836, 9.92], [8.275, 2.681, 14.769], [6.008, 2.894, 10.46], [5.003, 5.196, 16.396], [2.402, 9.769, 11.83], [4.683, 4.481, 7.095], [4.023, 4.688, 15.199], [5.665, 6.235, 12.934], [10.039, 3.547, 12.032], [9.174, 2.261, 9.936], [3.076, 2.492, 6.333], [8.747, 2.928, 11.335], [9.609, 8.892, 10.562], [6.43, 4.784, 8.978], [2.647, 7.14, 11.738], [9.149, 4.119, 7.991], [1.003, 3.353, 12.713], [2.651, 0.53, 7.868], [4.344, 8.673, 10.314], [9.586, 7.378, 6.977], [9.504, 0.503, 5.552], [8.792, 3.213, 5.552], [6.974, 1.133, 5.362], [3.964, 2.325, 11.716], [6.045, 9.573, 6.707], [7.413, 1.772, 13.787], [5.433, 1.809, 7.249], [8.686, 4.574, 6.497], [3.745, 3.207, 14.459], [1.317, 6.129, 11.989], [4.408, 2.191, 13.302], [1.196, 0.878, 8.502], [10.457, 10.476, 12.689], [10.424, 8.464, 6.08], [8.665, 3.084, 19.831], [5.992, 2.478, 13.398], [1.638, 2.562, 19.982], [8.6, 6.805, 17.5], [10.332, 1.312, 21.823], [3.367, 3.899, 19.589], [5.138, 7.8, 19.928], [9.854, 5.689, 18.844], [3.541, 0.079, 15.644], [0.013, 4.016, 19.477], [6.785, 3.945, 19.478], [6.858, 9.272, 19.451], [6.832, 5.091, 23.211], [1.857, 5.112, 19.25], [5.083, 9.043, 23.576], [3.441, 2.7, 18.012], [5.083, 7.675, 22.106], [0.387, 3.061, 17.657], [3.327, 3.84, 21.626], [6.831, 6.559, 21.817], [10.335, 3.84, 21.629], [10.331, 5.089, 23.214], [3.329, 1.311, 21.82], [7.181, 9.42, 15.903], [5.079, 3.794, 23.576], [1.584, 9.04, 23.577], [6.718, 2.668, 17.996], [10.33, 6.559, 21.821], [5.09, 10.352, 19.597], [1.584, 3.793, 23.588], [1.581, 0.982, 23.638], [8.581, 0.986, 23.637], [4.856, 1.362, 16.256], [8.578, 6.238, 23.635], [6.838, 3.838, 21.628], [5.082, 0.984, 23.63], [5.126, 2.645, 20.012], [5.082, 2.425, 22.105], [6.839, 9.088, 21.622], [1.748, 1.473, 18.054], [1.581, 7.674, 22.103], [1.58, 6.236, 23.635], [8.582, 7.676, 22.103], [10.1, 9.178, 19.516], [5.028, 9.178, 15.33], [7.102, 0.176, 14.134], [9.032, 10.371, 15.933], [4.932, 5.134, 19.377], [10.332, 10.336, 23.209], [3.514, 8.947, 19.386], [3.169, 10.424, 17.912], [10.079, 8.173, 17.792], [3.333, 6.56, 21.821], [6.834, 10.34, 23.208], [10.334, 9.089, 21.622], [6.704, 8.02, 17.777], [5.173, 1.376, 18.167], [8.468, 7.906, 19.951], [1.581, 2.427, 22.112], [8.584, 2.429, 22.11], [3.331, 10.336, 23.207], [8.587, 3.794, 23.587], [7.184, 5.498, 18.262], [0.306, 0.309, 18.594], [3.33, 5.089, 23.212], [6.835, 1.311, 21.818], [4.076, 0.647, 13.708], [5.083, 6.236, 23.638], [8.585, 9.043, 23.579], [5.314, 6.488, 17.957], [3.331, 9.088, 21.621], [1.591, 8.265, 19.829], [1.736, 1.359, 16.017], [9.826, 5.757, 16.285], [2.542, 5.128, 15.752], [0.817, 6.526, 13.469], [9.11, 5.179, 14.243], [4.434, 5.559, 13.872], [2.936, 7.538, 14.186], [0.239, 10.381, 14.84], [0.624, 3.617, 14.231], [8.476, 10.455, 19.532], [1.313, 6.6, 17.58], [6.764, 0.021, 17.605], [1.492, 3.377, 15.852], [7.096, 5.939, 13.54], [8.75, 1.48, 17.552], [8.633, 10.082, 11.689], [1.605, 1.877, 12.451], [5.556, 9.661, 13.281]]}, "structure_after_r2SCAN": {"cell_angstrom": [10.5, 10.5, 29.0], "elements": "O Si Si Si O O O Si O O O O O O O Si O O Si Si O O Si O O Si O O Si O Si O Si O Si O O O Si O O O O O Si Si O O O Si O O O O Si O O Si O O O O O Si O Si O Si Si Si O O O O O Hf O Hf O O Hf Hf Hf Hf Hf O O O Hf O O O O Hf O Hf O O O O O O O O O O O O O Hf O Hf Hf O Hf Hf O O O O Hf Hf O O O Hf O O Hf O Hf Hf Hf O O O Hf O O O O Hf O O O O O O La O La Mg O O La O Mg O La Mg O Mg", "tags": "111010100110101011000100100011101000011111101111011010101000010100111010111121111111212121222221221212221222122122211111211122211122221122122121111111111111111111", "positions_angstrom": [[8.661, 7.364, 15.538], [5.734, 9.654, 10.178], [2.924, 8.492, 10.702], [6.634, 8.382, 7.62], [8.516, 1.616, 12.259], [3.826, 2.789, 8.934], [1.712, 8.371, 9.651], [9.465, 2.589, 8.387], [0.504, 2.255, 7.923], [4.3, 7.433, 17.67], [0.409, 6.374, 10.734], [0.215, 10.23, 7.881], [6.664, 9.832, 11.475], [9.564, 5.928, 6.2], [4.957, 0.55, 9.84], [0.152, 10.073, 6.245], [2.089, 4.513, 11.846], [8.036, 4.18, 11.147], [8.408, 1.641, 5.951], [4.251, 2.934, 7.395], [5.741, 6.997, 7.621], [2.486, 9.011, 15.065], [5.97, 5.375, 7.542], [7.142, 5.053, 6.479], [5.742, 5.337, 11.435], [5.689, 0.572, 6.213], [8.088, 7.968, 7.076], [10.138, 7.206, 8.51], [1.395, 0.376, 11.709], [5.322, 7.64, 12.786], [6.566, 4.329, 10.492], [8.391, 1.663, 7.585], [4.71, 2.098, 10.192], [6.766, 9.087, 9.062], [2.854, 0.858, 6.258], [1.548, 0.157, 5.586], [4.211, 0.313, 5.543], [1.181, 0.755, 10.122], [0.159, 7.792, 9.906], [8.636, 2.23, 14.933], [6.159, 2.779, 10.321], [5.578, 4.954, 16.396], [2.6, 9.74, 11.723], [4.683, 4.481, 7.095], [4.594, 4.555, 15.176], [6.061, 6.197, 12.798], [10.253, 3.567, 11.988], [9.284, 2.202, 9.925], [3.076, 2.492, 6.333], [8.967, 2.887, 11.332], [9.707, 8.786, 10.662], [6.43, 4.784, 8.978], [2.838, 7.064, 11.559], [9.149, 4.119, 7.991], [1.24, 3.32, 12.607], [2.651, 0.53, 7.868], [4.445, 8.619, 10.206], [9.586, 7.378, 6.977], [9.504, 0.503, 5.552], [8.792, 3.213, 5.552], [6.974, 1.133, 5.362], [4.237, 2.317, 11.765], [6.045, 9.573, 6.707], [7.802, 1.518, 13.792], [5.433, 1.809, 7.249], [8.686, 4.574, 6.497], [4.18, 3.091, 14.454], [1.538, 6.05, 11.804], [4.787, 2.036, 13.287], [1.196, 0.878, 8.502], [10.741, 10.347, 12.718], [10.424, 8.464, 6.08], [9.386, 2.923, 19.607], [6.384, 2.249, 13.42], [2.374, 2.401, 19.764], [9.329, 6.69, 17.471], [11.083, 1.152, 21.598], [4.105, 3.737, 19.363], [5.882, 7.647, 19.721], [10.569, 5.561, 18.753], [4.104, -0.202, 15.563], [0.728, 3.849, 19.263], [7.509, 3.754, 19.26], [7.575, 9.163, 19.242], [7.583, 4.931, 22.986], [2.584, 4.939, 19.061], [5.834, 8.883, 23.351], [4.147, 2.549, 17.781], [5.834, 7.515, 21.881], [1.064, 2.941, 17.434], [4.079, 3.681, 21.401], [7.583, 6.399, 21.592], [11.086, 3.68, 21.404], [11.082, 4.93, 22.989], [4.081, 1.152, 21.595], [7.787, 9.145, 15.731], [5.83, 3.634, 23.351], [2.336, 8.88, 23.352], [7.398, 2.518, 17.754], [11.082, 6.4, 21.596], [5.794, 10.208, 19.378], [2.335, 3.633, 23.363], [2.332, 0.822, 23.413], [9.333, 0.826, 23.412], [5.459, 1.123, 16.032], [9.329, 6.078, 23.41], [7.59, 3.678, 21.403], [5.834, 0.824, 23.405], [5.852, 2.47, 19.791], [5.833, 2.265, 21.88], [7.59, 8.928, 21.398], [2.415, 1.366, 17.833], [2.332, 7.514, 21.878], [2.332, 6.076, 23.41], [9.334, 7.517, 21.878], [10.819, 9.102, 19.307], [5.621, 8.965, 15.208], [7.627, -0.135, 13.919], [9.613, 10.056, 15.745], [5.675, 4.98, 19.267], [11.083, 10.177, 22.984], [4.229, 8.803, 19.185], [3.806, 10.274, 17.748], [10.808, 8.085, 17.61], [4.085, 6.4, 21.596], [7.585, 10.18, 22.982], [11.085, 8.929, 21.397], [7.424, 7.873, 17.594], [5.869, 1.219, 17.918], [9.194, 7.762, 19.7], [2.332, 2.267, 21.887], [9.335, 2.269, 21.885], [4.082, 10.176, 22.982], [9.338, 3.634, 23.362], [7.892, 5.336, 18.089], [0.981, 0.211, 18.372], [4.082, 4.929, 22.987], [7.586, 1.151, 21.593], [4.434, 0.479, 13.628], [5.835, 6.077, 23.413], [9.336, 8.883, 23.354], [6.028, 6.341, 17.858], [4.082, 8.928, 21.396], [2.318, 8.131, 19.628], [2.331, 1.17, 15.816], [10.547, 5.7, 16.217], [3.104, 5.076, 15.621], [1.088, 6.465, 13.305], [9.558, 5.453, 14.202], [5.053, 5.447, 13.906], [3.295, 7.234, 14.01], [0.802, 10.081, 14.7], [0.988, 3.626, 14.142], [9.17, 10.329, 19.324], [2.02, 6.49, 17.452], [7.425, -0.145, 17.369], [2.099, 3.225, 15.579], [7.575, 6.142, 13.232], [9.402, 1.362, 17.165], [8.771, 10.002, 11.794], [1.803, 1.833, 12.349], [5.897, 9.491, 13.22]]}, "run_times": ["melt and quench of 2 cells with the learned potential PET-MAD, 64 runs (162 atoms): 2,331 to 4,431 s each on 4 vCPUs (AMD EPYC, Intel Xeon).", "r²SCAN relaxation, 128 runs (162 atoms): 132 to 919 s each on 16 vCPUs (AMD EPYC, Intel Xeon).", "HSE06 single point, 4 runs (162 atoms): 407 to 680 s each on 16 vCPUs (AMD EPYC, Intel Xeon)."]}